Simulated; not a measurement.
{"step": "Si2Cl6* → SiCl2SiCl3* + Cl*", "covered_by": "Si*, 21 in the cell, or 16.9 a nm²", "face": "tetragonal MoSi₂(112)", "about": "Part of a network of reactions for the thermal atomic layer deposition of MoSi2 on itself. The slab was cut from the crystal at rev-vdW-DF2's lattice (a = 3.215, c = 7.867 Å), and is 8.3 Å thick, with its lowest 57% of atoms held and Si outermost. In rev-vdW-DF2 it had the lowest surface energy of 19 endings of 9 low-index faces that aren't polar, each in its smallest cell, at chemical potentials midway between those of the film's equilibria with its two neighbouring solids. In rev-vdW-DF2's tests of this slab with Cl, CO and an adatom, a finer k-mesh than the energies' moved an energy of adsorption by up to 0.02 eV (1.8%), a wider cell (where the site was the same) by 0.03 eV (2.3%), and more held layers by 0.09 eV (7.4%), where the percentages are of those energies' mean size. Its outer atoms shift off their symmetric places, in patterns that lie within 0.02 eV a cell of one another. The film is taken to be this form of the crystal, though it may grow in another, or be amorphous.", "method": "Plane-wave PAW DFT in our DFT code. rev-vdW-DF2 made the structures and vibrations, from starts that learned potentials proposed, and r²SCAN+rVV10, optB88-vdW and RPBE are single points on those structures. optB88-vdW is close kin to rev-vdW-DF2, so their agreement shows little. RPBE has no dispersion, so it binds large fragments too weakly, to the slab and to each other. A star marks what is adsorbed. Energies are electronic, with no zero-point energy unless they say so. PET-MAD ran with D3 dispersion. The slab is Mo24Si60, with its lowest 48 atoms held, in a cell of 1.24 nm² by 30 Å, with a dipole correction. Its k-mesh is 2×2 shifted for structures and 3×3 for energies, which are extrapolated from a Gaussian smearing of 0.2 eV. Each energy had a search for lower electronic states. rev-vdW-DF2's also tested for a magnet, and the other methods have spin only where it found one. In a bond or a structure the slab's atoms are marked (s) and the layer's (l), and z is from the slab's highest atom under the layer alone. Atoms count as bonded within 1.22 times the sum of their covalent radii plus 0.1 Å, and hollows of different stacking aren't told apart. Wavenumbers are with the slab held still, so by the reduced mass the stretch of a bond to one of its atoms is too low, by up to about half where that atom is much the lighter. The layer is held still too, so the stretch of a heavy atom's bond to one of its light atoms can be several times too low. The layer serves as the surface. Its atoms stay near their places in the lowest arrangement found in which all touch the slab, and none of the slab's moves by over about 1.8 Å. Each energy is taken against that layer alone. Whatever the equation names is added to the whole layer. Whether such a layer would form, or last at a process's temperature, isn't tested here. Each reactant and product is at its lowest found, in a cell of its own with the whole layer. But Si2Cl6* was sought by landing the free molecule, so a lower form may lie behind a barrier. A path may pass through such a form, and the values still count from the given one.", "the_layer_alone_in_rev-vdW-DF2": {"copies_by_their_bonds": {"Si to 1 Si": 10, "Si to 1 Mo and 2 Si": 5, "Si to 1 Mo and 3 Si": 2, "no bond to the slab": 2, "Si to 1 Mo and 1 Si": 1, "Si to 1 Mo and 4 Si": 1}, "contacts_of_bonding_length_between_copies": {"Si–Si": 33}, "it_rebuilds_the_face": "It moves atoms of the slab by up to about 1.6 Å."}, "search": "The learned potential PET-MAD began 18 scans and 40 guesses with the bonds half made, and refined the lowest. DFT tried 2 of its lowest paths, and a lower one may exist. Moves between sites are taken to be faster than the step.", "known_errors": ["Against 15 barriers of small molecules on Ru, Rh, Ir and NiAl, derived from measurements (three are those of functionals that match molecular beams, one of them RPBE), the mean absolute error was 0.41 eV (46% of the mean size) in rev-vdW-DF2, 0.50 (55%) in r²SCAN+rVV10, 0.35 (39%) in optB88-vdW and 0.16 (18%) in RPBE. On average rev-vdW-DF2 put the 7 from the gas 0.56 eV (77%) too low, the 5 splittings on the surface 0.29 eV (31%) too low and the 3 recombinations 0.28 eV (22%) too high. In rev-vdW-DF2, 29 differences between them of over 0.2 eV (0.87 on average) were 58% off, and 86% had the right sign. So rev-vdW-DF2 missed our pass mark (0.2 eV and 25%, with differences under 50% off and 85% right in sign). RPBE met it. Trends between faces are barely tested. No measured case had a halogen, a precursor or a large ligand, or was on Mo or a silicide.", "That check is of clean faces. Among spectators only two values were checked, water's binding among O on Ru and CO's barrier to burning among O on Rh (with 0.44 of a layer, against the measured 0.5), and the mean absolute error was 0.18 eV (20% of the mean size) in rev-vdW-DF2, 0.33 (37%) in r²SCAN+rVV10, 0.18 (21%) in optB88-vdW and 0.27 (30%) in RPBE. These are too few for a pass.", "A lower arrangement may exist. A fragment that is no step's reactant has seldom had such a start.", "Of 161 random states and tops on covered faces, a search twice as long from another seed found one lower by over 0.1 eV for 29 (18%), by 1.12 eV at most, and only a higher one for 25. It found one for 1 of the 2 that had none.", "In 14 random cases with no spin in the narrower cells, VASP's r²SCAN+rVV10 gave the saddles' heights over their two ends within 0.008 eV of this program's on average (1.0% of their mean size), and 0.04 eV at worst."], "outcome": "The top is a saddle that was converged on DFT's forces, with a negative curvature along its mode. DFT relaxations from its two sides gave the structures before and after it. Those could stop at 0.05 eV/Å, so either may be a shelf and no true minimum. It's the highest point of a path of several stages, not all of which DFT followed. The reactants are still whole on both sides of this saddle, so it only changes how they're bound. A further search went on from there towards the products, and its top lies 0.30 eV lower in rev-vdW-DF2.", "top_above_the_reactants_eV": {"covered": {"rev-vdW-DF2": 0.22, "r²SCAN+rVV10": 0.25, "optB88-vdW": 0.25, "RPBE": 0.68, "range": "0.46 eV, 131% of their mean size (0.03 eV without RPBE)"}, "clean": {"rev-vdW-DF2": 0.31, "r²SCAN+rVV10": 0.45, "optB88-vdW": 0.3, "RPBE": 0.79}}, "top_above_the_free_molecule_eV": {"covered": {"rev-vdW-DF2": -0.44, "r²SCAN+rVV10": -0.43, "optB88-vdW": -0.56, "RPBE": 1.25, "range": "1.81 eV, 270% of their mean size (0.13 eV without RPBE)", "signs": "differ, but only by RPBE's"}, "clean": {"rev-vdW-DF2": -0.27, "r²SCAN+rVV10": -0.15, "optB88-vdW": -0.43, "RPBE": 1.16}}, "rise_of_the_top_from_the_clean_face_eV": {"rev-vdW-DF2": -0.17, "r²SCAN+rVV10": -0.29, "optB88-vdW": -0.14, "RPBE": 0.08, "range": "0.37 eV, 218% of their mean size (0.15 eV without RPBE)", "signs": "differ, but only by RPBE's"}, "rates": {"about": "By transition-state theory, at kT/h over the highest in free energy of the top and the two sides, with no tunnelling, diffusion or count of equivalent paths. Where two fragments meet, a constant is per site, and is to be multiplied by both coverages. The adsorbate's atoms vibrate harmonically on a rigid slab, with imaginary modes and those under 50 cm⁻¹ raised to that, which understates the entropy of what is loosely bound. They leave out the layer's own vibrations and the entropy of its arrangements. The products apart have no energy here, so no rise to them is counted.", "°C": [200, 300, 400], "forward": {"rev-vdW-DF2_zero_point_change_to_the_top_eV": -0.02, "rev-vdW-DF2_prefactor_over_the_top_at_300_°C_per_s": "1.0e+12", "log10_rate_constant_per_s": {"rev-vdW-DF2": [9.9, 10.3, 10.6], "r²SCAN+rVV10": [9.6, 10.0, 10.3], "optB88-vdW": [9.5, 10.0, 10.3], "RPBE": [5.0, 6.2, 7.1], "range": [4.9, 4.1, 3.5], "range_without_RPBE": [0.4, 0.3, 0.3]}}, "from_the_gas": {"about": "Of an ideal gas that is trapped at every collision, and then either leaves or takes this step, on 15 sites a nm².", "collisions_per_site_and_s_at_10_Pa": [4900.0, 4500.0, 4100.0], "log10_chance_per_collision": {"rev-vdW-DF2": [-0.9, -1.5, -1.9], "r²SCAN+rVV10": [-0.9, -1.5, -1.9], "optB88-vdW": [-0.1, -0.5, -1.0], "RPBE": [-18.8, -16.3, -14.5], "range": [18.7, 15.8, 13.5], "range_without_RPBE": [0.8, 1.0, 0.9]}}}, "in_rev-vdW-DF2": {"apart": {"Si2Cl6*": "no bond to the slab", "Cl*": "Cl to 1 Si"}, "along_the_path": {"before": {"eV_against_the_top_on_the_structures_mesh": -0.21, "parting_Cl1–Si2_Å": 2.06, "bonded": "no bond to the slab"}, "top": {"eV_against_the_top_on_the_structures_mesh": 0.0, "parting_Cl1–Si2_Å": 2.14, "bonded": "Si to 1 Si"}, "after": {"eV_against_the_top_on_the_structures_mesh": -0.32, "parting_Cl1–Si2_Å": 2.3, "bonded": "Si to 2 Si"}}, "at_the_top": {"bonds_to_the_slab_Å": {"Si2–Si(l)": [2.69]}, "own_bonds_Å": {"Cl1–Si2": 2.14, "Si2–Cl3": 2.14, "Si2–Cl4": 2.12, "Si2–Si5": 2.37, "Si5–Cl6": 2.08, "Si5–Cl7": 2.08, "Si5–Cl8": 2.04}, "bader_charge_e": -0.39, "bader_charges_e": {"Cl1": -0.72, "Si2": 1.95, "Cl3": -0.72, "Cl4": -0.71, "Si5": 2.01, "Cl6": -0.74, "Cl7": -0.74, "Cl8": -0.71}, "work_function_eV": {"the_layer_alone": 4.62, "with_it": 5.31}, "wavenumbers_cm-1": "31i 28 31 36 39 56 76 83 94 109 127 135 167 177 181 218 225 289 378 434 471 517 529 569", "structure_Å": "Cl1 0.00 0.00 4.20; Si2 -1.91 -0.85 4.66; Cl3 -2.83 -2.74 4.26; Cl4 -1.35 -1.38 6.64; Si5 -3.53 0.81 5.18; Cl6 -3.11 2.61 4.25; Cl7 -5.38 0.17 4.49; Cl8 -3.74 1.22 7.17; Si(l) -2.39 -0.42 2.04"}}, "notes": ["Si2Cl6* is taken as it lands from the gas, with no full bond from its Si to the slab. A form with one may be much lower, and may be the one in which it lands on another face.", "On the clean face, the saddle's mode hardly changes the reacting Cl–Si distance, so it's mainly another motion, such as a turn, a slide or an approach to the slab.", "In RPBE the reactant lies above the free molecule at this structure, so barriers and rates from that state mean little there."], "doubts": ["Some of these results are doubtful; see the notes after them."], "notes_on_the_results": {"doubts": ["Si2Cl6* moves distant atoms of the slab or the layer by up to 0.57 Å, so its energy may include a change of the face itself.", "Cl* moves distant atoms of the slab or the layer by up to 0.56 Å, so its energy may include a change of the face itself.", "The top moves distant atoms of the slab or the layer by up to 0.57 Å, so its energy may include a change of the face itself.", "The top is taken against the reactant's rearranged layer too."]}, "run_times": ["a search for a fragment's layers with the learned potential PET-MAD (113 atoms): 2,237 s on 16 vCPUs (AMD EPYC).", "anneals by molecular dynamics, and relaxations with a learned potential, and not DFT (105 atoms): 147 s on one shared H100.", "relaxations with a learned potential, and not DFT (105 atoms): 1 s on one shared H100.", "rev-vdW-DF2 relaxation of a slab in our DFT code, 5 runs (105 atoms): 83 to 155 s each on 16 vCPUs (AMD EPYC).", "rev-vdW-DF2 single point on a slab in our DFT code, with a search for lower electronic states, 6 runs (105 to 113 atoms): 28 to 846 s each on 16 vCPUs (AMD EPYC, Intel Xeon).", "a search for a fragment's poses with the learned potential PET-MAD (113 atoms): 2,212 s on 16 vCPUs (Intel Xeon).", "a search for a step's saddles with the learned potential PET-MAD, 2 runs (113 atoms): 802 to 2,475 s each on 16 vCPUs (AMD EPYC, Intel Xeon).", "rev-vdW-DF2 search for a saddle and its ends in our DFT code, with the learned potential PET-MAD choosing the steps, 2 runs (113 atoms): 1,037 to 1,510 s each on 16 vCPUs (AMD EPYC, Intel Xeon).", "r²SCAN+rVV10 single point on a slab in our DFT code, with a search for lower electronic states, 3 runs (105 to 113 atoms): 207 to 298 s each on 16 vCPUs (AMD EPYC, Intel Xeon).", "optB88-vdW single point on a slab in our DFT code, with a search for lower electronic states, 3 runs (105 to 113 atoms): 56 to 63 s each on 16 vCPUs (AMD EPYC, Intel Xeon).", "RPBE single point on a slab in our DFT code, with a search for lower electronic states, 3 runs (105 to 113 atoms): 54 to 81 s each on 16 vCPUs (AMD EPYC, Intel Xeon).", "rev-vdW-DF2 force constants of an adsorbate by finite differences in our DFT code, 2 runs (113 atoms): 405 to 858 s each on 16 vCPUs (AMD EPYC, Intel Xeon)."]}